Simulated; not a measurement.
{"formula": "Ni2Mo3O8", "space_group": "P6_3mc", "property": "the gap and the moments in a hybrid functional", "method": {"name": "a hybrid functional, starting from the crystal as relaxed in r²SCAN+U (U = 2.4 eV on Ni and 2.7 eV on Mo)", "program": "dft", "settings": {"hybrid": "B3LYP"}, "run_in": "B3LYP", "as_run": ["The DFT code calculated the crystal as relaxed in r²SCAN+U, with no atom moved and in its magnetic order, in B3LYP, which has 20% exact exchange at every range, with parameters fitted to molecules."], "in_general": "Bands and any moments are made self-consistent in the hybrid from the ground state's magnetic order, with atoms held and without spin–orbit coupling. The less a crystal screens, the more exact exchange it needs. In our tests against 125 nonmagnetic solids' measured gaps, HSE06 was mostly nearer where PBE0 gave under 5 eV, which averaged 0.5 too wide. PBE0 was nearer above. Beyond 6.5 eV both fell short. The DFT code gives the levels and the moments, and our own scripts find the band edges among them."}, "notes": ["The DFT code calculated the crystal as relaxed in r²SCAN+U, with no atom moved and in its magnetic order, in B3LYP, which has 20% exact exchange at every range, with parameters fitted to molecules."], "values": {"band_gap_by_B3LYP_in_eV": 2.97}, "structure": {"cell": {"a": 5.745, "c": 9.937}, "sites": [["Ni", "2b", "1/3", "2/3", 0], ["Ni", "2b", "1/3", "2/3", 0.438], ["Mo", "6c", 0.1455, 0.8545, 0.7007], ["O", "2a", 0, 0, 0.0584], ["O", "2b", "1/3", "2/3", 0.8027], ["O", "6c", 0.1691, 0.8309, 0.3165], ["O", "6c", 0.4886, 0.5114, 0.5843]], "relaxed_in": "r²SCAN+U (U = 2.4 eV on Ni and 2.7 eV on Mo)", "starting_structure": "a calculated one from the Materials Cloud three-dimensional crystals database, as copied in the data set Massive Atomic Diversity"}, "notes_on_the_results": {"notes": ["Band gap (B3LYP): 2.97 eV, indirect, from M to K. Both edges belong to the minority spin. The least direct gap within one spin is 3.03 eV, at M. r²SCAN+U's own gap is 2.25 eV, and its least direct gap within one spin is 2.28 eV.", "Moments in B3LYP: Ni1 1.65 (1.67 before), Ni2 1.68 (1.70 before) μB, with a net moment of 4.00 μB per formula unit."]}, "run_times": {"this_calculation": ["B3LYP single point with band energies (26 atoms, 48 k-points, bands at 4 k-points, spin-polarised): 4.1 min on 16 vCPUs (Intel Xeon)."]}}